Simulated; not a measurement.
{"formula": "C10H7ClN4", "space_group": "P-1", "property": "band gap", "method": {"name": "HSE06, without phonons or spin–orbit coupling, but for the values that name the coupling", "program": "dft", "known_error": ""}, "notes": ["Coordinates of k are in the reciprocal axes of the conventional cell."], "values": {"band_gap_eV": 3.98, "gap_type": "direct", "valence_top_at": "zone-boundary point k = (0, 0, 0.5)", "conduction_bottom_at": "zone-boundary point k = (0, 0, 0.5)", "least_direct_gap_eV": 3.98, "band_gap_with_spin_orbit_eV": 3.98}, "structure": {"cell": {"a": 4.012, "b": 10.998, "c": 11.194, "alpha": 113.42, "beta": 91.97, "gamma": 100.33}, "sites": [["C", "2i", 0.0183, 0.1226, 0.1676], ["C", "2i", 0.0256, 0.8243, 0.4833], ["C", "2i", 0.0331, 0.1187, 0.387], ["C", "2i", 0.0498, 0.8235, 0.6984], ["C", "2i", 0.1663, 0.7086, 0.4367], ["C", "2i", 0.1943, 0.7071, 0.6503], ["C", "2i", 0.2254, 0.675, 0.0723], ["C", "2i", 0.2508, 0.6501, 0.519], ["C", "2i", 0.2736, 0.6564, 0.7446], ["C", "2i", 0.2837, 0.6487, 0.9365], ["H", "2i", -0.0351, 0.6853, 0.0901], ["H", "2i", 0.0459, 0.1334, 0.5836], ["H", "2i", 0.1282, 0.033, 0.1299], ["H", "2i", 0.1521, 0.0318, 0.3503], ["H", "2i", 0.2117, 0.6636, 0.335], ["H", "2i", 0.2959, 0.5959, 0.0972], ["H", "2i", 0.3619, 0.5615, 0.4807], ["N", "2i", 0.0403, 0.8279, 0.9172], ["N", "2i", 0.1855, 0.7181, 0.8689], ["N", "2i", 0.4227, 0.5563, 0.7378], ["N", "2i", 0.4277, 0.5522, 0.8585], ["Cl", "2i", 0.4921, 0.8348, 0.1876]], "relaxed_in": "r²SCAN+rVV10", "starting_structure": "a measured one from the Crystallography Open Database"}, "ground_state": {"method": "r²SCAN+rVV10", "program": "dft", "energy_above_hull_meV_per_atom": 320, "band_gap_eV": 3.25, "magnetic_order": "none"}, "notes_on_the_results": {"notes": ["The valence bands are as high at a point near k = (0.05, −0.06, 0.21), to within 0.01 eV.", "Spin–orbit coupling doesn't change the gap in r²SCAN on this structure, and so is taken not to change HSE06's.", "The remaining notes are on the crystal's structure and ground state.", "Its volume ends 6% smaller than in the measured structure from which it began. The calculation leaves out thermal and zero-point expansion."]}, "run_times": {"this_property": ["HSE06 single point with band energies (44 atoms, 16 k-points, bands at 7 k-points): 30 s on 16 vCPUs (AMD EPYC).", "r²SCAN single point, 2 runs (44 atoms): 5 s (20 k-points) and 14 s (108 k-points) on 16 vCPUs (AMD EPYC).", "r²SCAN single point with band energies, 3 runs (44 atoms, 20 k-points): from 9 s (bands at 15 k-points) to 22 s (bands at 106 k-points) on 16 vCPUs (AMD EPYC), summing to 45 s.", "r²SCAN+SOC single point with band energies (44 atoms, 20 k-points, with a search for the band edges over many further k-points): 21 s on 16 vCPUs (AMD EPYC).", "Together these used 31 vCPU-minutes.", "Of these, the runs added for a study of the band edges with spin–orbit coupling (methods run: r²SCAN, r²SCAN+SOC) used 23 vCPU-minutes.", "A calculation may also rest on runs that weren't added for it."]}}